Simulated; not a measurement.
{"title": "Infrared bands before and after a step. Cl* + H* → HCl(g), at the two atoms of one dimer (Si–Cl and Ge–H) on Si(001)-2×1", "sort": "recombinative desorption", "process": "epitaxy on Si from the vapour, or its doping, pretreatment or contamination", "equation": "Cl* + H* → HCl(g)", "surface": "Si(001)-2×1: rows of dimers, eight to a cell. It is clean but for the reacting site. The site is the two atoms of one dimer (Si and Ge), of which the first bears Cl and the second H. In the equation, * marks a group on the surface.", "series": [{"series": "recombinative desorption, as the reaction changes (crystal: Si; face: (001)-2×1; cover of the other sites: none; site: the two atoms of one dimer; site's atoms: Si and Ge)", "what_changes": "the reaction", "here": "Cl* + H* → HCl(g), at the two atoms of one dimer (Si–Cl and Ge–H)"}, {"series": "recombinative desorption, as the site's atoms change (reaction: Cl* + H* → HCl(g); crystal: Si; face: (001)-2×1; cover of the other sites: none; site: the two atoms of one dimer)", "what_changes": "the site's atoms", "here": "at the two atoms of one dimer (Si–Cl and Ge–H)"}, {"series": "recombinative desorption, as the crystal changes (reaction: Cl* + H* → HCl(g); face: (001)-2×1; cover of the other sites: none; strain: that of growth on Si; at the two atoms of one dimer (Si–Cl and Ge–H))", "what_changes": "the crystal", "here": "Si"}, {"series": "recombinative desorption, as the face changes (reaction: Cl* + H* → HCl(g); crystal: Si; cover of the other sites: none; site's atoms: Si and Ge)", "what_changes": "the face", "here": "(001)-2×1, at the two atoms of one dimer (Si–Cl and Ge–H)"}, {"series": "recombinative desorption, as the cover of the other sites changes (reaction: Cl* + H* → HCl(g); crystal: Si; face: (001)-2×1; at the two atoms of one dimer (Si–Cl and Ge–H))", "what_changes": "the cover of the other sites", "here": "none"}, {"series": "recombinative desorption, as the site changes (reaction: Cl* + H* → HCl(g); crystal: Si; face: (001)-2×1; cover of the other sites: none; site's atoms: Si and Ge)", "what_changes": "the site", "here": "at the two atoms of one dimer (Si–Cl and Ge–H)"}], "method": {"structures": "The slab has 7 atomic layers, and was built at the bulk's r²SCAN+rVV10 lattice constants. Its lowest two layers are held, as is the underside's ending of H. The top's reconstruction and cover were chosen, and weren't tested against others. A learned potential (or in a few steps a rule) proposed the step's product, and r²SCAN+rVV10 in our DFT code relaxed it and the surface before the step. Lower forms may exist. The periodic cell is 15.37 by 15.37 Å at 90°, with about 10 Å of vacuum along z. For this record each method relaxed all but the 64 held atoms again, in that same cell, by our quasi-Newton optimiser on VASP's forces, to 0.015 eV/Å unless a doubt says otherwise.", "dft": "Plane-wave PAW DFT in VASP 6.6.1, with a cutoff of 520 eV, the single k-point (0.25, 0.25), Gaussian smearing of 0.02 eV, a dipole correction, and no spin unless a note says so. A value is r²SCAN+rVV10's unless it names another method.", "vibrations": "Each method's force constants are from central differences of its forces, at ±0.03 Å, or ±0.015 Å for an H on C, N, O, F or another H. Only the atoms whose positions are listed move: the added and the reacting groups, some other groups whose bond to H the step stretches, shortens or turns, and some of the atoms that hold them. The others are held in place, and atoms that a translation of the slab relates share their constants.", "bands": "A band gathers nearby modes with one assignment, and gives their summed intensity and their mean wavenumber, weighted by the intensities of r²SCAN+rVV10's modes. Another method's modes, and those with every moving H replaced by D, are matched by overlap, and left out where that is poor. Modes under 300 cm⁻¹ aren't given, nor the slab's own, nor most that are dark because like groups move out of phase. A band's coupling is the kinetic energy that the held neighbours would have as free masses, as a share of its own. It's stated from 4%, where the band is less sure, and the band is left out from 8%, or from 30% for a ligand's own motion. Some that are given still lie among the slab's own phonons, and would mix with them.", "assignments": "Our code makes the assignments, by each bond's share of the potential energy and the bends' kinetic energies. Shares are rough for bends, and for bonds in a ring or a bridge, so a name with a share under half is unsure too. “On” lists a group's bonded neighbours, and a dash says nothing of a bond's order. A force constant is the Cartesian one between the bond's two atoms, along the bond, and not a valence one.", "intensities": "An intensity is the usual double-harmonic one, per mole of cells, for only the named directions of the field. The normal one is from the slope of the whole cell's dipole, so it includes the slab's screening, and is that for a field in the vacuum. That slope is found from the forces in fields of ±0.1 V/Å. The in-plane one sums both directions, from PBEsol's Born charges by perturbation theory, with no dipole correction. These are rough on so few k-points, and what their sum misses zero by is taken off the slab's own heavy atoms. ", "anharmonicity": "“With anharmonicity” is an estimate for stretches of H, which takes each bond as a Morse oscillator whose exponent is from DFT's forces at ±0.06 Å, with one exponent for all of a carbon's H. It's rough for hydrogen-bonded groups."}, "known_errors": ["Against 31 measured bands of groups on semiconductors, r²SCAN+rVV10's wavenumbers (with anharmonicity for stretches of H, and otherwise harmonic) are a median 0.6% off, or 12 cm⁻¹, with 12 too high. 30 are within 6%, and the worst is 7% off. Of 23 differences of 20 cm⁻¹ or more between like bands, 23 have the right sign, and their median error is 30%. That passed our marks, which were a median of 2.5%, nine in ten within 6%, four signs in five, and differences to 50%.", "Intensities weren't checked on surfaces. In 21 measured bands of 8 small gases, r²SCAN+rVV10's are a median 18% off, and lie between 0.7 and 1.6 times the measured ones, which are themselves unsure by 10 to 20%.", "On 10 structures, letting one more shell of atoms move moved the bands above 1200 cm⁻¹ by a median of under 0.1% (at most 0.9%), and moved or split the lower ones by a median 0.7% (at most 7.4%). The former's intensities of over 10 km/mol changed by a median of under 1% (at most 87%).", "On 10 structures, a cutoff of 800 eV with finer grids (or on a metal a finer k-mesh and semicore shells) moved the bands above 1200 cm⁻¹ by a median 0.4% (at most 0.9%), and moved or split the lower ones by a median 0.2% (at most 2.1%). The former's intensities of over 10 km/mol changed by a median 3% (at most 25%).", "Wavenumbers are unscaled, and are for this one structure at rest, with its periodic images moving in phase. Overtones, Fermi resonances, line widths, temperature, other conformers and sites, and coupling to groups that are held are all left out."], "before_the_step": {"moving_atoms": "GeSiHCl", "modes_given": "4 of 12", "bands": [{"assignment": "Ge–H stretch of GeH on three Si", "at": "Ge12", "modes": 1, "harmonic_per_cm": {"r²SCAN+rVV10": 2083, "rev-vdW-DF2": 1987, "PBEsol": 2015}, "with_anharmonicity_per_cm": 2004, "harmonic_with_D_per_cm": 1483, "normal_intensity_km_per_mol": {"r²SCAN+rVV10": 16, "rev-vdW-DF2": 16, "PBEsol": 14}, "in_plane_intensity_km_per_mol": {"PBEsol": 18}, "bond_Å": {"r²SCAN+rVV10": 1.536, "rev-vdW-DF2": 1.552, "PBEsol": 1.546}, "force_constant_eV_per_Å2": 15.3}, {"assignment": "bend of GeH on three Si", "at": "Ge12", "modes": 2, "harmonic_per_cm": {"r²SCAN+rVV10": 557, "rev-vdW-DF2": 537, "PBEsol": 535}, "range_per_cm": [556, 563], "by_field_per_cm": {"normal": 563, "in_plane": 557}, "harmonic_with_D_per_cm": 396, "normal_intensity_km_per_mol": {"r²SCAN+rVV10": 5.1, "rev-vdW-DF2": 5.1, "PBEsol": 11}, "in_plane_intensity_km_per_mol": {"PBEsol": 400}}, {"assignment": "Si–Cl stretch of Cl on Si", "at": "Cl146", "share_percent": 73, "mixed_with": "motion of the slab's own bonds (15%)", "modes": 1, "harmonic_per_cm": {"r²SCAN+rVV10": 518, "rev-vdW-DF2": 492, "PBEsol": 504}, "harmonic_with_D_per_cm": 531, "normal_intensity_km_per_mol": {"r²SCAN+rVV10": 23, "rev-vdW-DF2": 21, "PBEsol": 17}, "in_plane_intensity_km_per_mol": {"PBEsol": 130}, "bond_Å": {"r²SCAN+rVV10": 2.075, "rev-vdW-DF2": 2.097, "PBEsol": 2.081}, "force_constant_eV_per_Å2": 13.7}], "agreement": "rev-vdW-DF2's wavenumbers lie a mean 4.4% below r²SCAN+rVV10's, and it agrees on the order of 1 of 1 pair of bands 20 to 200 cm⁻¹ apart. PBEsol's wavenumbers lie a mean 3.3% below r²SCAN+rVV10's, and it agrees on the order of 1 of 1 pair of bands 20 to 200 cm⁻¹ apart.", "positions_Å": "Si11 8.45 7.69 13.73; Ge12 10.89 7.69 13.76; H145 11.36 7.69 15.23; Cl146 7.61 7.69 15.63"}, "difference_spectrum": {"about": "r²SCAN+rVV10's harmonic spectrum of the moving groups alone, after the step less before, for a field along the normal, with Gaussian lines 20 cm⁻¹ wide at half height. These are its largest peaks above 950 cm⁻¹ that come from the bands given, each as the km/mol of one line of the same height. A band that only shifts makes a loss beside a gain, though one of the two can be too low or too weak to be listed. Gases aren't included. Nor are any groups that were held, whose intensities can change by as much or more, as an adsorbate screens or turns them.", "peaks": [{"per_cm": 2083, "loss": 16, "mostly": "Ge–H stretch of GeH on three Si"}]}, "notes": ["No bands were calculated after the step, where the reacting site has only bare atoms."], "run_times": ["r²SCAN+rVV10 relaxation in VASP, after a rough warm-up in PBEsol (146 atoms): 731 s on 32 vCPUs (AMD EPYC).", "r²SCAN+rVV10 force constants and dipole derivatives by finite differences in VASP, after a rough warm-up in PBEsol (146 atoms): 8,257 s on 32 vCPUs (AMD EPYC).", "r²SCAN+rVV10 forces in two fields along the normal in VASP, after a rough warm-up in PBEsol (146 atoms): 1,057 s on 32 vCPUs (AMD EPYC).", "rev-vdW-DF2 relaxation in VASP, after a rough warm-up in PBEsol (146 atoms): 1,860 s on 16 vCPUs (AMD EPYC).", "rev-vdW-DF2 force constants and dipole derivatives by finite differences in VASP, after a rough warm-up in PBEsol (146 atoms): 13,279 s on 16 vCPUs (AMD EPYC).", "rev-vdW-DF2 forces in two fields along the normal in VASP, after a rough warm-up in PBEsol (146 atoms): 1,193 s on 16 vCPUs (Intel Xeon).", "PBEsol relaxation in VASP, after a rough warm-up in PBEsol (146 atoms): 1,251 s on 16 vCPUs (Intel Xeon).", "PBEsol force constants and dipole derivatives by finite differences in VASP, after a rough warm-up in PBEsol (146 atoms): 4,020 s on 16 vCPUs (Intel Xeon).", "PBEsol Born charges by perturbation theory in VASP, after a rough warm-up in PBEsol (146 atoms): 2,579 s on 16 vCPUs (AMD EPYC).", "PBEsol forces in two fields along the normal in VASP, after a rough warm-up in PBEsol (146 atoms): 740 s on 16 vCPUs (AMD EPYC)."]}